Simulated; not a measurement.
{"formula": "Mg2IrSi2", "space_group": "P4/mbm", "property": "electric field gradients and quadrupole couplings", "method": {"name": "r²SCAN", "program": "dft", "known_error": "These runs use's own PAW data, which differ from the ground state's."}, "notes": ["The gradients are for atoms at rest. Vzz is the tensor's principal value of largest size. A coupling is the size of eQVzz/h, for the isotope's tabulated quadrupole moment Q (Stone, IAEA, INDC(NDS)-0833, 2021).", "Spin–orbit coupling is left out, which can move the gradients at and beside Ir. In our tests it moved some heavy elements' by next to nothing, and Bi's in Bi₂Se₃ by over half."], "caution": "Some of these results are doubtful; see the notes after them.", "structure": {"cell": {"a": 6.217, "c": 4.158}, "sites": [["Mg", "4g", 0.1778, 0.6778, 0], ["Ir", "2b", 0, 0, 0.5], ["Si", "4h", 0.3667, 0.8667, 0.5]], "relaxed_in": "r²SCAN", "starting_structure": "a calculated one from the Open Quantum Materials Database"}, "values": {"sites": {"Mg": {"Vzz_1e21_V_per_m2": -0.43, "asymmetry": 0.5, "isotope": "25Mg", "quadrupole_coupling_size_MHz": 2.05, "highest_NQR_line_MHz": 0.589}, "Ir": {"Vzz_1e21_V_per_m2": 40.4, "asymmetry": 0.0, "Vzz_axis": "along c", "isotope": "191Ir", "quadrupole_coupling_size_MHz": 796, "highest_NQR_line_MHz": 398}, "Si": {"Vzz_1e21_V_per_m2": 3.93, "asymmetry": 0.73}}}, "ground_state": {"method": "r²SCAN", "program": "dft", "energy_above_hull_meV_per_atom": 9, "magnetic_order": "none"}, "notes_on_the_results": {"notes": ["By Löwdin's projections in the DFT code, Ir's d orbitals hold 8.31 electrons, and dxy + dx²−y² − (dxz + dyz)/2 − dz² is −0.30, with z along the axis of Vzz. These counts move charge from anions to cations, so they compare only between sites with like neighbours, and to about 0.03 electron. A positive imbalance makes Vzz more positive, but uneven p orbitals, which aren't counted, often outweigh it.", "The gradient at Ir is less sure than the known error says.", "At Mg and Si, a coarser mesh of k-points may change the gradient by up to a quarter, or by 0.04 × 10²¹ V/m² where it is small."]}, "run_times": {"this_property": ["r²SCAN single point with electric field gradients (10 atoms, 2,420 k-points): 83 s on 4 vCPUs (Intel Xeon).", "r²SCAN single point with electric field gradients on a coarser k-mesh as a check (10 atoms, 1,152 k-points): 29 s on 4 vCPUs (Intel Xeon).", "r²SCAN single point (10 atoms, 512 k-points): 17 s on 4 vCPUs (AMD EPYC).", "Together these used 8.6 vCPU-minutes."]}}